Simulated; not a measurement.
{"formula": "BaMg2As2", "space_group": "P-3m1", "property": "point defect", "of": {"defect": "Mg on Ba's site"}, "method": {"name": "r²SCAN+rVV10 supercell at one k-point, searched from several starting structures in PBEsol, corrected for its size, and set against HSE06's band edges", "program": "VASP 6.6.1, with our DFT code for the band edges and the permittivity, and pydefect 0.10.1 for the correction", "known_error": "This sort of defect wasn't checked systematically, but donors' levels deeper than 0.1 eV were 0.4 eV from measured ones on average, and anion vacancies' 0.6 eV; formation energies were 0.5 eV off for Schottky and Frenkel pairs, nearly all in halides, and a like calculation of neutral oxygen vacancies was 0.8 eV off."}, "notes": ["Charges from +2 to −2 were calculated, in a supercell of 50 atoms whose images lie 10.9 Å apart. There, at one mean-value k-point, away from Γ, VASP relaxed 19 defect structures with PBEsol, and then, with r²SCAN+rVV10, the best at each charge that the defect held. A relaxation stops, often at its first step in the second functional, once it is predicted to gain under 4 meV more in the first or 8 meV in the second, and that gain is counted. One that runs out of steps may have up to 50 meV left. The size correction (after Kumagai and Oba) uses a static permittivity of 13.5 to 15.6 by axis.", "An electron that might trap itself beside it wasn't sought. Only the nearest neighbours are listed, so longer bonds may be left out.", "The remaining notes are on the crystal's structure and ground state.", "The gap in r²SCAN+rVV10 is typically 20 to 30% too narrow, by our tests."], "values": {"host_band_gap_eV": 1.67, "stable_charges": [0], "transition_levels": [], "formation_energy_with_fermi_level_at_valence_band_top_eV": {"+2": 1.06, "0": 0.77}, "formation_energy_with_fermi_level_in_mid_gap_eV": 0.77, "growth_for_these_energies": {"favours_the_defect": "most", "chemical_potentials_from_elements_at_0_K_eV": {"Mg": 0.0, "Ba": -1.87}, "in_equilibrium_with": ["solid Mg₃As₂ from the Materials Project"]}, "opposite_growth": {"chemical_potentials_from_elements_at_0_K_eV": {"Mg": 0.0, "Ba": -0.6}, "in_equilibrium_with": ["solid Ba₂MgAs₂ (structure by analogy)"], "adds_to_formation_energy_eV": 1.27}}, "structure": {"cell": {"a": 4.47, "c": 7.724}, "sites": [["Ba", "1a", 0, 0, 0], ["Mg", "2d", "1/3", "2/3", 0.3772], ["As", "2d", "1/3", "2/3", 0.7265]], "relaxed_in": "r²SCAN+rVV10", "starting_structure": "a calculated one from the Materials Project"}, "ground_state": {"method": "r²SCAN+rVV10", "program": "our DFT code", "energy_above_hull_meV_per_atom": 0, "magnetic_order": "none"}, "notes_on_the_results": {"notes": ["Aligned by the mean electrostatic potential, HSE06's valence-band top lies 0.21 eV below r²SCAN+rVV10's, and its conduction-band bottom 0.11 eV above r²SCAN+rVV10's, whose gap is 1.35 eV with the supercell's settings. Unless it is said below, a deep level stays put while those edges move, so its depth changes by that edge's shift.", "The defect is neutral at every Fermi level, with no level in the gap. No positive state was found to be stable in the gap (though the crossing (+2/0) lies only 0.15 eV inside the valence band).", "At a charge of 0, it has 5 As at 2.86 to 3.30 Å and 4 Mg at 3.62 to 3.92 Å, where Ba had 6 As at 3.34 Å and 6 Mg at 3.89 Å (of which 2 Mg are now 4.13 to 4.16 Å away and 1 As is now 3.75 Å away), and lies 0.4 Å off the site.", "At a charge of +2 it or the atoms near it can rearrange, but the best such structure that was found misses being stable by 0.29 eV where it comes nearest: it has 5 As at 2.75 to 2.96 Å and 3 Mg at 3.39 to 3.49 Å, where Ba had 6 As at 3.34 Å and 6 Mg at 3.89 Å (of which 3 Mg are now 4.40 to 4.59 Å away and 1 As is now 4.06 Å away), and lies 0.7 Å off the site, and 2 As atoms have moved 1.0 Å towards the defect's site, and two As have formed a bond of 2.65 Å."]}, "run_times": {"this_property": ["Our DFT code, r²SCAN single point, 2 runs (5 atoms): 5 s (75 k-points) and 10 s (375 k-points) on 4 vCPUs (AMD EPYC).", "Our DFT code, r²SCAN single point with band energies, 4 runs (5 atoms): from 6 s (75 k-points, bands at 12 k-points) to 11 s (75 k-points, bands at 68 k-points) on 4 vCPUs (AMD EPYC), summing to 33 s.", "Our DFT code, HSE06 single point with band energies (5 atoms, 144 k-points, bands at 1 k-point): 24 s on 16 vCPUs (AMD EPYC).", "Our DFT code, r²SCAN DFPT Γ-point phonons, permittivity and Born charges with their ground state (5 atoms, 144 k-points, 320-point k-mesh for the density and further k-points of its own for the field's response): 25 s on 16 vCPUs (AMD EPYC).", "pydefect, finite-size charge corrections, 23 runs: 2 to 3 s each on 4 vCPUs, summing to 49 s.", "Its runs, timed or not, include those on the perfect crystal, and any on an element, but not those behind its hull of competing phases."]}}